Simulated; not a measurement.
{"formula": "TlCuCoCl5", "space_group": "P1", "property": "magnetic ground state among collinear orders", "method": {"name": "r²SCAN+U+rVV10 (U = 2.3 eV on Co)", "program": "dft", "known_error": "On oxides and halides with a U in our tests, it told rightly whether a magnet has a net moment or is an antiferromagnet in 158 of 184, missed measured ordered moments by 0.3 μB on average, and gave an order to 10 of 11 that really have none. Its competing phases and elements may have used any of our builds. Put on one zero, their energies agreed within 0.13 meV per atom in nine of ten, but about one magnetic run in fifty ended in another state."}, "notes": ["The moments are spins alone, and a site's is that within a sphere whose radius is about 0.4 of its atom's shortest bond.", "A label such as Cu1 counts that element's sites, in the structure's order.", "The values with spin–orbit coupling rest on a further run, with no atom moved and the spins started along c. All the others leave it out.", "r²SCAN binds monovalent Cu in halides too weakly against divalent Cu and the metal, by 0.3 to 0.5 eV for each Cu atom in our tests against measurement. So it makes the real CuCl, CuBr and CuI unstable, and halides with less Cu too stable."], "caution": "Some of these results are doubtful; see the notes after them.", "structure": {"cell": {"a": 7.006, "b": 7.205, "c": 8.431, "alpha": 100.35, "beta": 101.55, "gamma": 104.3}, "sites": [["Tl", "1a", 0, 0, 0], ["Tl", "1a", 0.2939, 0.7318, 0.468], ["Cu", "1a", 0.6445, 0.3656, 0.7334], ["Cu", "1a", 0.6482, 0.3685, 0.231], ["Co", "1a", 0.345, 0.6598, 0.9662], ["Co", "1a", 0.9527, 0.0776, 0.5026], ["Cl", "1a", 0.0552, 0.61, 0.7698], ["Cl", "1a", 0.2445, 0.1289, 0.6979], ["Cl", "1a", 0.3476, 0.422, 0.1136], ["Cl", "1a", 0.4219, 0.9471, 0.1585], ["Cl", "1a", 0.5381, 0.391, 0.4668], ["Cl", "1a", 0.5836, 0.6608, 0.8177], ["Cl", "1a", 0.7092, 0.0702, 0.6476], ["Cl", "1a", 0.7709, 0.3508, 0.0007], ["Cl", "1a", 0.8766, 0.7903, 0.3089], ["Cl", "1a", 0.9501, 0.3117, 0.3522]], "relaxed_in": "r²SCAN+U+rVV10 (U = 2.3 eV on Co)", "starting_structure": "a calculated one from the Alexandria database"}, "values": {"magnetic_order": "antiferromagnetic", "kind_of_order_is_decided_in_this_method": true, "net_moment_μB_per_formula_unit": 0.0, "site_moments_μB": {"Cu1": [0.55, -0.55], "Cu2": [0.54, -0.54], "Co2": [2.57, -2.57], "Co1": [2.56, -2.56], "Cl8": [0.15, -0.15], "Cl3": [0.03, -0.03], "Cl10": [0.04, -0.04], "Cl7": [0.12, -0.12], "Cl1": [0.05, -0.05], "Cl2": [0.05, -0.05], "Cl4": [0.05, -0.05], "Cl9": [0.05, -0.05]}, "with_spin_orbit": {"sizes_of_spin_moments_μB": {"Cu": 0.54, "Co": 2.56}}, "without_it_on_the_same_k_points": {"sizes_of_spin_moments_μB": {"Cu": 0.54, "Co": 2.57}}, "list_of_orders": [{"order": "the ground state's order (spins opposed in 3/4 of the Co–Cu pairs at 3.94 Å, half of the Cu–Cu pairs at 4.23 Å, 1/4 of the Co–Cu pairs at 4.81 Å and half of the Co–Co pairs at 5.15 Å)", "energy_meV_per_magnetic_atom": -12.2}, {"order": "spins opposed in 3/4 of the Co–Cu pairs at 3.94 Å, half of the Cu–Cu pairs at 4.23 Å, 1/4 of the Co–Cu pairs at 4.81 Å and all of the Co–Co pairs at 5.15 Å", "energy_meV_per_magnetic_atom": -12.1}, {"order": "spins opposed in 3/4 of the Co–Cu pairs at 3.94 Å, half of the Cu–Cu pairs at 4.23 Å, 3/4 of the Co–Cu pairs at 4.81 Å and none of the Co–Co pairs at 5.15 Å", "energy_meV_per_magnetic_atom": -11.6}, {"order": "spins opposed in all of the Co–Cu pairs at 3.94 Å, none of the Cu–Cu pairs at 4.23 Å, none of the Co–Cu pairs at 4.81 Å and all of the Co–Co pairs at 5.15 Å", "energy_meV_per_magnetic_atom": -6.0}, {"order": "Co opposed to Cu (spins opposed in all of the Co–Cu pairs at 3.94 Å, none of the Cu–Cu pairs at 4.23 Å, all of the Co–Cu pairs at 4.81 Å and none of the Co–Co pairs at 5.15 Å)", "energy_meV_per_magnetic_atom": -4.8}, {"order": "parallel spins", "energy_meV_per_magnetic_atom": 0}]}, "ground_state": {"method": "r²SCAN+U+rVV10", "program": "dft", "energy_above_hull_meV_per_atom": 49}, "notes_on_the_results": {"notes": ["By their coarse meshes of k-points, the list's energies can be several meV off.", "The crystal's relaxation began in space group C2/c with 16 atoms in the primitive cell, and didn't keep that symmetry.", "Spins are opposed in all of the Co1–Cu1 pairs at 3.89 Å and in none of the Co2–Cu1 pairs at 3.90 Å. The pairs that Cl bridges at over 140° are Co–Cl–Cu at 4.93 Å (142°), all parallel.", "This is the lowest state found from 23 collinear starts. The list's distances and energies, per Cu or Co atom, are from rougher runs with fewer k-points, on the structure relaxed from parallel spins. With the two compared states relaxed and with the full k-points, this state lies 15.4 meV per Cu or Co atom below parallel spins. The list leaves out further states, from −11.6 up.", "The electrons with a U may settle in several states, and this is the lowest that a search found in this cell.", "The crystal has moments on Cu, which has no U, and in our tests on such compounds the gap in r²SCAN+U+rVV10 was typically a third of HSE06's."]}}